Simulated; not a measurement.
{"formula": "Pd3Au", "space_group": "Pmmn", "property": "magnetic ground state among collinear orders", "method": {"name": "r²SCAN", "program": "dft", "known_error": "On metals with no moment on V to Ni or in an f shell in our tests, it told rightly whether a magnet has a net moment or is an antiferromagnet in 4 of 7, gave moments to 7 of 18 that have no magnetic order, and made weak magnets' moments several times too large. Its competing phases and elements may have used any of our builds. Put on one zero, their energies agreed within 0.13 meV per atom in nine of ten, but about one magnetic run in fifty ended in another state."}, "notes": ["The moments are spins alone, and a site's is that within a sphere whose radius is about 0.4 of its atom's shortest bond.", "A label such as Pd1 counts that element's sites, in the structure's order.", "The values with spin–orbit coupling rest on a further run, with no atom moved and the spins started along c. All the others leave it out."], "caution": "Some of these results are doubtful; see the notes after them.", "values": {"magnetic_order": "ferromagnetic", "kind_of_order_is_decided_in_this_method": true, "net_moment_μB_per_formula_unit": 0.8, "magnetisation_T": 0.15, "site_moments_μB": {"Pd1": 0.24, "Pd2": 0.28, "Au": 0.04}, "spin_polarisation_at_fermi_level_percent": -72, "with_spin_orbit": {"sizes_of_spin_moments_μB": {"Pd": 0.24}, "net_spin_moment_μB_per_formula_unit": 0.73}, "without_it_on_the_same_k_points": {"sizes_of_spin_moments_μB": {"Pd": 0.28}, "net_spin_moment_μB_per_formula_unit": 0.83}, "list_of_orders": [{"order": "parallel spins", "energy_meV_per_magnetic_atom": 0}, {"order": "no moments", "energy_meV_per_magnetic_atom": 8.0}]}, "structure": {"origin_choice": 2, "cell": {"a": 4.664, "b": 5.57, "c": 4.818}, "sites": [["Pd", "2a", 0.25, 0.25, 0.1702], ["Pd", "4e", 0.25, 0.0008, 0.6664], ["Au", "2b", 0.25, 0.75, 0.1669]], "relaxed_in": "r²SCAN", "starting_structure": "a calculated one from the Open Quantum Materials Database"}, "ground_state": {"method": "r²SCAN", "program": "dft", "energy_above_hull_meV_per_atom": 27}, "notes_on_the_results": {"notes": ["By their coarse meshes of k-points, the list's energies can be several meV off.", "The polarisation is averaged over about 0.1 eV, and is negative since it favours the minority spin.", "The crystal lies 27 meV per atom above another structure of this formula, one built by analogy with a form of Pd₃Cu, in space group I4/mmm.", "DFT often gives a metal weak moments that the real one lacks, so this one's may not be real.", "This is the lowest state found from 19 collinear starts. The list's distances and energies, per Pd, are from rougher runs with fewer k-points, on the structure relaxed from parallel spins. With the two compared states relaxed and with the full k-points, the best other state lies 6.1 meV per Pd higher."]}}